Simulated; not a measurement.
{"material": "CuZn(110) on PbWO₄(001) (scheelite structure)", "family": "metal films on oxides and halides", "design": {"metal": "CuZn(110)", "substrate": "PbWO4(001)"}, "interface": "CuZn(110) on PbWO₄(001) (scheelite structure)", "metal_structure": "caesium chloride", "model": "A clean film on a clean face, at 0 K. It is strained to a common cell with at least six of its atoms to a layer, and never to a smaller one or a multiple of that, even where the two lattices match, so it usually meets the face at many different sites. The work of adhesion is the work to part them, or twice the metal's surface energy if that is less. The contact angle follows from it by the Young–Dupré equation.", "method": "r²SCAN+rVV10 with PAW at 450 eV, in the DFT code. The learned potential PET-MAD searched for the face's reconstruction and the film's placing, and DFT relaxed the lowest that it found, with the ceramic's lower half held and the film's outer layers rigid. There is no dipole correction. Each material's crystal and surface energy, and an insulator's band edges, were calculated once beforehand, and aren't among this design's timed runs.", "check_against_measurements": {"summary": "The work of adhesion was compared with published wetting, mostly read at second hand (Harding 1970, Ogino 1973, Li 1992, Gladkikh 2015, and others). Nearly all is of liquid drops, whose works were divided by 0.78, the median ratio of the liquids' measured tensions to the calculated surface energies. On 46 pairs, changes were 0.73 J/m² off, against 0.84 for predicting none, but changes of substrate alone were no better than predicting none, and Fe, Co and Ni on silica came out about 1 J/m² too low. So the least change is supported only for a change of metal. A single contact angle, fitted to all pairs, does better, at 0.60. Pairs that reacted in the laboratory were left out, though some are allowed here, such as Ti on MgO. The angle was not scored, and the height and the barrier are unchecked. Three pairs that were found later, on Y₂O₃ and BaTiO₃, were missed by 0.4 to 0.6 J/m², and leave those figures nearly as they are. Only 16 of the listed crystals were compared, so the rest are unchecked, as are films of Sb, Bi and compounds.", "properties": {"work of adhesion": {"bar": "missed, with an error in a change of 0.73 J/m² where at most 0.45 was allowed, and 73% of signs right where 80% were needed", "least_change_taken_as_resolved": "0.8 J/m²"}}, "failed": {"a work of adhesion's change between two substrates": "an error in a change of 0.68 J/m², against a bar of 0.45 and 0.60 for predicting no change"}}, "known_limit": "The work to part is the strained film's, while the metal's surface energy is the unstrained one. The contact angle, the cap on the work of adhesion and any interface energy therefore mix the two, and may be biased where the strain changes the film's area by over 5%, as it does in this cell. The size of that bias wasn't calculated.", "warnings": ["There is no Hubbard U, and no spin unless the metal is a magnet, so electrons that pass to the oxide's cations are poorly described.", "There is no spin–orbit coupling, which weakens the bonds of metallic bismuth, and lowers the conduction edge of a compound of lead or bismuth.", "The film is perfectly ordered, and none of its elements is let gather at a face. Its contact angle is only formal."], "work_of_adhesion_J_per_m2": 0.48, "work_to_part_J_per_m2": 0.48, "work_to_part_before_sides_relax_J_per_m2": 0.57, "work_to_part_by_PET_MAD_J_per_m2": 0.31, "given_back_as_sides_relax_J_per_m2": {"film": 0.03, "ceramic": 0.06}, "contact_angle_degrees": 135, "metal_surface_energy_J_per_m2": 1.61, "ceramic_surface_energy_mean_of_both_faces_J_per_m2": 0.52, "first_layer_above_highest_ceramic_atom_angstrom": 2.46, "first_layer_to_nearest_ceramic_atom": {"Cu–O": {"least_angstrom": 2.86, "mean_angstrom": 3.23, "film_atoms": 8, "film_atoms_near_the_least": 3, "near_means_within_angstrom": 0.35}, "Cu–Pb": {"least_angstrom": 3.41, "mean_angstrom": 4.26, "film_atoms": 8, "film_atoms_near_the_least": 2, "near_means_within_angstrom": 0.35}, "Cu–W": {"least_angstrom": 3.83, "mean_angstrom": 4.48, "film_atoms": 8, "film_atoms_near_the_least": 3, "near_means_within_angstrom": 0.35}, "Zn–O": {"least_angstrom": 2.19, "mean_angstrom": 2.8, "film_atoms": 8, "film_atoms_near_the_least": 3, "near_means_within_angstrom": 0.35}, "Zn–Pb": {"least_angstrom": 3.51, "mean_angstrom": 3.73, "film_atoms": 8, "film_atoms_near_the_least": 5, "near_means_within_angstrom": 0.35}, "Zn–W": {"least_angstrom": 3.56, "mean_angstrom": 3.98, "film_atoms": 8, "film_atoms_near_the_least": 5, "near_means_within_angstrom": 0.35}}, "in_the_top_angstrom_of_a_cell_of_the_bare_face": "2 O and 1 Pb", "area_angstrom2": 89.2, "film_principal_strains": [-0.0051, -0.062], "angle_as_laid_between_film_shortest_in_plane_bond_and_face_shortest_repeat_degrees": 33.7, "k_mesh": [5, 2, 1], "electron_barrier_with_HSE06_edges_eV": 1.24, "ceramic_HSE06_gap_on_its_mesh_eV": 4.36, "barrier_range_over_the_middle_atoms_eV": 0.39, "barrier_definition": "The bulk's HSE06 conduction edge, lined up on the electrostatic potential at the slab's middle atoms, less the slab's r²SCAN+rVV10 Fermi level. The range is the span of those atoms' line-ups. That span is between single sites of a thin, relaxed slab, and isn't the mean's error. In 173 test designs the innermost atoms alone moved the mean by at most about 0.25 eV.", "bulk_HSE06_and_r2SCAN_edges_seconds_on_16_CPUs": 376, "crystals": ["PbWO₄ is indexed in I41/a, with a = 5.452 Å, c = 11.933 Å, as DFT relaxed it. It started from the Crystallography Open Database's entry 9009813, which PET-MAD relaxed first.", "CuZn is indexed in Pm-3m, with a = 2.906 Å, as DFT relaxed it. It started from the Crystallography Open Database's entry 9008814, which PET-MAD relaxed first."], "structure_relaxed_by_PET_MAD": {"cell_angstrom": [[5.452, 0.0, 0.0], [0.0, 16.357, 0.0], [0.0, 0.0, 30.839]], "elements": ["O", "O", "O", "O", "O", "O", "Pb", "Pb", "Pb", "W", "W", "W", "O", "O", "O", "O", "O", "O", "O", "O", "O", "O", "O", "O", "Pb", "Pb", "Pb", "W", "W", "W", "O", "O", "O", "O", "O", "O", "O", "O", "O", "O", "O", "O", "Pb", "Pb", "Pb", "W", "W", "W", "O", "O", "O", "O", "O", "O", "O", "O", "O", "O", "O", "O", "Pb", "Pb", "Pb", "W", "W", "W", "O", "O", "O", "O", "O", "O", "Zn", "Zn", "Zn", "Zn", "Zn", "Zn", "Zn", "Zn", "Cu", "Cu", "Cu", "Cu", "Cu", "Cu", "Cu", "Cu", "Zn", "Zn", "Zn", "Zn", "Zn", "Zn", "Zn", "Zn", "Cu", "Cu", "Cu", "Cu", "Cu", "Cu", "Cu", "Cu", "Zn", "Zn", "Zn", "Zn", "Zn", "Zn", "Zn", "Zn", "Cu", "Cu", "Cu", "Cu", "Cu", "Cu", "Cu", "Cu", "Zn", "Zn", "Zn", "Zn", "Zn", "Zn", "Zn", "Zn", "Cu", "Cu", "Cu", "Cu", "Cu", "Cu", "Cu", "Cu"], "positions_angstrom": [[0.745, 4.11, 5.5], [0.745, 9.562, 5.5], [0.745, 15.014, 5.5], [4.527, 1.806, 5.535], [4.527, 7.258, 5.535], [4.527, 12.71, 5.535], [2.811, 0.134, 6.462], [2.811, 5.586, 6.462], [2.811, 11.039, 6.462], [0.048, 2.879, 6.525], [0.048, 8.331, 6.525], [0.048, 13.784, 6.525], [1.441, 1.945, 7.264], [1.441, 7.398, 7.264], [1.441, 12.85, 7.264], [4.336, 3.741, 7.633], [4.336, 9.194, 7.633], [4.336, 14.646, 7.633], [4.264, 0.895, 8.341], [4.264, 6.348, 8.341], [4.264, 11.8, 8.341], [1.381, 4.74, 8.387], [1.381, 10.192, 8.387], [1.381, 15.645, 8.387], [2.777, 2.765, 9.351], [2.777, 8.217, 9.351], [2.777, 13.67, 9.351], [0.021, 16.353, 9.331], [0.021, 5.448, 9.331], [0.021, 10.901, 9.331], [0.785, 1.264, 10.332], [0.785, 6.716, 10.332], [0.785, 12.168, 10.332], [4.668, 4.189, 10.332], [4.668, 9.641, 10.332], [4.668, 15.094, 10.332], [3.48, 1.22, 11.588], [3.491, 6.693, 11.515], [3.524, 12.128, 11.457], [1.951, 4.234, 11.469], [1.973, 9.69, 11.497], [1.982, 15.138, 11.568], [0.016, 2.735, 12.299], [0.028, 8.182, 12.306], [0.025, 13.637, 12.278], [2.73, 16.354, 12.618], [2.724, 5.448, 12.511], [2.767, 10.914, 12.502], [1.444, 0.853, 13.57], [1.476, 6.318, 13.488], [1.476, 11.772, 13.45], [4.043, 4.64, 13.452], [4.044, 10.055, 13.452], [4.027, 15.512, 13.569], [4.009, 1.841, 14.456], [4.09, 7.345, 14.463], [4.041, 12.699, 14.263], [1.47, 3.665, 14.244], [1.491, 9.086, 14.366], [1.493, 14.551, 14.405], [0.012, -0.007, 15.389], [-0.0, 5.481, 15.323], [0.076, 10.922, 15.286], [2.695, 2.797, 15.248], [2.76, 8.219, 15.317], [2.774, 13.565, 15.218], [1.789, 1.744, 16.38], [1.938, 7.049, 16.335], [1.962, 12.374, 16.216], [3.46, 4.013, 16.247], [3.509, 9.43, 16.396], [3.65, 14.582, 16.397], [6.63, 26.408, 18.824], [6.701, 22.309, 18.769], [6.732, 18.19, 18.408], [6.653, 30.451, 18.81], [9.398, 26.364, 18.372], [9.464, 22.283, 18.856], [9.498, 18.187, 18.838], [9.436, 30.526, 18.439], [8.112, 28.422, 19.074], [8.075, 24.351, 19.145], [8.052, 20.236, 19.091], [8.044, 16.16, 19.152], [5.232, 28.42, 19.042], [5.309, 24.354, 19.119], [5.42, 20.226, 19.071], [5.39, 16.17, 19.089], [6.703, 28.415, 21.147], [6.706, 24.344, 21.199], [6.716, 20.231, 21.21], [6.709, 16.107, 21.228], [9.431, 28.41, 21.219], [9.436, 24.322, 21.217], [9.446, 20.213, 21.161], [9.446, 16.158, 21.195], [8.111, 26.373, 20.893], [8.069, 22.277, 21.049], [8.031, 18.179, 20.923], [8.12, 30.451, 20.886], [5.327, 26.372, 21.079], [5.358, 22.276, 21.118], [5.386, 18.178, 21.07], [5.318, 30.449, 21.034], [6.712, 26.357, 23.284], [6.712, 22.267, 23.284], [6.712, 18.178, 23.284], [6.712, 30.446, 23.284], [9.439, 26.357, 23.284], [9.439, 22.267, 23.284], [9.439, 18.178, 23.284], [9.439, 30.446, 23.284], [8.076, 28.401, 23.284], [8.076, 24.312, 23.284], [8.076, 20.223, 23.284], [8.076, 16.133, 23.284], [5.349, 28.401, 23.284], [5.349, 24.312, 23.284], [5.349, 20.223, 23.284], [5.349, 16.133, 23.284], [6.712, 28.401, 25.339], [6.712, 24.312, 25.339], [6.712, 20.223, 25.339], [6.712, 16.133, 25.339], [9.439, 28.401, 25.339], [9.439, 24.312, 25.339], [9.439, 20.223, 25.339], [9.439, 16.133, 25.339], [8.076, 26.357, 25.339], [8.076, 22.267, 25.339], [8.076, 18.178, 25.339], [8.076, 30.446, 25.339], [5.349, 26.357, 25.339], [5.349, 22.267, 25.339], [5.349, 18.178, 25.339], [5.349, 30.446, 25.339]]}, "structure_relaxed_by_DFT": {"cell_angstrom": [[5.452, 0.0, 0.0], [0.0, 16.357, 0.0], [0.0, 0.0, 30.839]], "elements": ["O", "O", "O", "O", "O", "O", "Pb", "Pb", "Pb", "W", "W", "W", "O", "O", "O", "O", "O", "O", "O", "O", "O", "O", "O", "O", "Pb", "Pb", "Pb", "W", "W", "W", "O", "O", "O", "O", "O", "O", "O", "O", "O", "O", "O", "O", "Pb", "Pb", "Pb", "W", "W", "W", "O", "O", "O", "O", "O", "O", "O", "O", "O", "O", "O", "O", "Pb", "Pb", "Pb", "W", "W", "W", "O", "O", "O", "O", "O", "O", "Zn", "Zn", "Zn", "Zn", "Zn", "Zn", "Zn", "Zn", "Cu", "Cu", "Cu", "Cu", "Cu", "Cu", "Cu", "Cu", "Zn", "Zn", "Zn", "Zn", "Zn", "Zn", "Zn", "Zn", "Cu", "Cu", "Cu", "Cu", "Cu", "Cu", "Cu", "Cu", "Zn", "Zn", "Zn", "Zn", "Zn", "Zn", "Zn", "Zn", "Cu", "Cu", "Cu", "Cu", "Cu", "Cu", "Cu", "Cu", "Zn", "Zn", "Zn", "Zn", "Zn", "Zn", "Zn", "Zn", "Cu", "Cu", "Cu", "Cu", "Cu", "Cu", "Cu", "Cu"], "positions_angstrom": [[0.745, 4.11, 5.5], [0.745, 9.562, 5.5], [0.745, 15.014, 5.5], [4.527, 1.806, 5.535], [4.527, 7.258, 5.535], [4.527, 12.71, 5.535], [2.811, 0.134, 6.462], [2.811, 5.586, 6.462], [2.811, 11.039, 6.462], [0.048, 2.879, 6.525], [0.048, 8.331, 6.525], [0.048, 13.784, 6.525], [1.441, 1.945, 7.264], [1.441, 7.398, 7.264], [1.441, 12.85, 7.264], [4.336, 3.741, 7.633], [4.336, 9.194, 7.633], [4.336, 14.646, 7.633], [4.264, 0.895, 8.341], [4.264, 6.348, 8.341], [4.264, 11.8, 8.341], [1.381, 4.74, 8.387], [1.381, 10.192, 8.387], [1.381, 15.645, 8.387], [2.777, 2.765, 9.351], [2.777, 8.217, 9.351], [2.777, 13.67, 9.351], [0.021, 16.353, 9.331], [0.021, 5.448, 9.331], [0.021, 10.901, 9.331], [0.785, 1.264, 10.332], [0.785, 6.716, 10.332], [0.785, 12.168, 10.332], [4.668, 4.189, 10.332], [4.668, 9.641, 10.332], [4.668, 15.094, 10.332], [3.504, 1.196, 11.477], [3.503, 6.665, 11.411], [3.529, 12.108, 11.393], [1.932, 4.238, 11.371], [1.944, 9.708, 11.406], [1.946, 15.15, 11.453], [0.001, 2.713, 12.34], [0.022, 8.191, 12.344], [0.024, 13.652, 12.338], [2.721, 16.347, 12.516], [2.718, 5.44, 12.425], [2.748, 10.909, 12.44], [1.48, 0.892, 13.47], [1.5, 6.347, 13.4], [1.509, 11.814, 13.401], [4.017, 4.62, 13.376], [4.014, 10.04, 13.391], [3.994, 15.489, 13.475], [4.037, 1.841, 14.36], [4.106, 7.329, 14.337], [4.068, 12.694, 14.228], [1.474, 3.699, 14.117], [1.484, 9.133, 14.194], [1.477, 14.586, 14.255], [-0.008, 0.014, 15.466], [0.001, 5.497, 15.331], [0.058, 10.956, 15.354], [2.693, 2.801, 15.118], [2.758, 8.249, 15.142], [2.761, 13.615, 15.101], [1.77, 1.749, 16.223], [1.91, 7.11, 16.169], [1.925, 12.476, 16.14], [3.438, 4.007, 16.142], [3.497, 9.451, 16.22], [3.604, 14.675, 16.251], [6.646, 26.383, 18.626], [6.697, 22.29, 18.59], [6.72, 18.201, 18.352], [6.667, 30.449, 18.624], [9.408, 26.352, 18.354], [9.462, 22.287, 18.644], [9.487, 18.183, 18.637], [9.452, 30.496, 18.398], [8.097, 28.421, 18.883], [8.063, 24.329, 18.958], [8.063, 20.242, 18.907], [8.051, 16.151, 18.935], [5.262, 28.405, 18.862], [5.324, 24.336, 18.92], [5.393, 20.235, 18.887], [5.386, 16.166, 18.868], [6.695, 28.418, 20.946], [6.699, 24.346, 20.994], [6.71, 20.242, 20.999], [6.7, 16.119, 21.004], [9.427, 28.415, 21.002], [9.434, 24.323, 21.003], [9.442, 20.218, 20.961], [9.443, 16.17, 20.974], [8.095, 26.378, 20.704], [8.065, 22.281, 20.809], [8.03, 18.188, 20.715], [8.094, 30.459, 20.744], [5.315, 26.375, 20.842], [5.351, 22.282, 20.886], [5.385, 18.19, 20.832], [5.308, 30.458, 20.806], [6.706, 26.354, 23.045], [6.706, 22.264, 23.045], [6.706, 18.175, 23.045], [6.706, 30.443, 23.045], [9.432, 26.354, 23.045], [9.432, 22.264, 23.045], [9.432, 18.175, 23.045], [9.432, 30.443, 23.045], [8.069, 28.398, 23.045], [8.069, 24.309, 23.045], [8.069, 20.22, 23.045], [8.069, 16.131, 23.045], [5.343, 28.398, 23.045], [5.343, 24.309, 23.045], [5.343, 20.22, 23.045], [5.343, 16.131, 23.045], [6.706, 28.398, 25.1], [6.706, 24.309, 25.1], [6.706, 20.22, 25.1], [6.706, 16.131, 25.1], [9.432, 28.398, 25.1], [9.432, 24.309, 25.1], [9.432, 20.22, 25.1], [9.432, 16.131, 25.1], [8.069, 26.354, 25.1], [8.069, 22.264, 25.1], [8.069, 18.175, 25.1], [8.069, 30.443, 25.1], [5.343, 26.354, 25.1], [5.343, 22.264, 25.1], [5.343, 18.175, 25.1], [5.343, 30.443, 25.1]]}, "run_times": ["search of a film's placings with PET-MAD (136 atoms): 143 s on 16 vCPUs (Intel Xeon).", "r²SCAN+rVV10 relaxation of a slab, 5 runs (64 to 136 atoms): 85 to 1,288 s each on 16 vCPUs (AMD EPYC, Intel Xeon).", "r²SCAN+rVV10 levels of a slab (136 atoms): 143 s on 16 vCPUs (AMD EPYC)."]}